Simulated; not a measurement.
{"formula": "Sr4As2Te", "space_group": "Fd-3m", "property": "surface energy and band edges", "of": {"face": "(1 0 0)", "terminations": ["Te, with 2 Sr at 1.43 Å beneath it as cut", "2 Sr, with 2 As at 0.22 Å beneath it as cut"]}, "method": {"name": "r²SCAN+rVV10 on a slab", "program": "dft"}, "notes": ["The cut breaks 4.6 Sr–As (3.10 Å) and 2.3 Sr–Te (3.24 Å) bonds per nm², for the two new faces together.", "The slab's two sides differ, so its energy and stress are their means, and any pair of numbers is in the order of the terminations.", "The slab is bare and stoichiometric. A learned potential (PET-OMat) chose its cut.", "The values leave out spin–orbit coupling.", "The remaining notes are on the crystal's structure and ground state.", "The gap in r²SCAN+rVV10 is typically 20 to 30% too narrow, by our tests."], "caution": "Some of these results are doubtful; see the notes after them.", "values": {"mean_surface_energy_J_per_m2": null, "ionisation_energy_eV": null, "electron_affinity_eV": null}, "structure": {"origin_choice": 2, "cell": {"a": 13.2}, "sites": [["Sr", "32e", 0.2333, 0.2333, 0.2333], ["As", "16c", 0, 0, 0], ["Te", "8b", 0.375, 0.375, 0.375]], "relaxed_in": "r²SCAN+rVV10", "starting_structure": "a calculated one from the Alexandria database", "slab": {"atoms": 42, "thickness_A": 19.8, "surface_cell": {"a": 9.33, "b": 9.33, "gamma": 90.0}}}, "ground_state": {"method": "r²SCAN+rVV10", "program": "dft", "energy_above_hull_meV_per_atom": 102, "magnetic_order": "none"}, "notes_on_the_results": {"notes": ["As cut, the slab has an electric field inside, from a polar cut or from charge that passes between its sides, and it wasn't relaxed. Another termination of this face needn't have one. Such a field tilts a slab's levels, and makes its energy depend on its thickness. So its figures are unreliable, and none is given as a value.", "The remaining notes are on the crystal's structure and ground state.", "The crystal's relaxation began in space group I4_1/amd with 14 atoms in the primitive cell, and ended within 0.03 Å of the higher symmetry of space group Fd-3m."], "on_the_method": {"known_error": "None applies, since it gives no value."}}, "run_times": {"this_property": ["The learned potential PET-OMat, first guess at the structure, which DFT may not use (14 atoms): 8 s on 4 vCPUs (AMD EPYC).", "The learned potential PET-OMat, screening and relaxations of candidate slabs, 3 runs (at most 128 atoms): from 1.9 min (1 face) to 8.4 min (7 faces) on 16 vCPUs (AMD EPYC), summing to 13 min.", "r²SCAN+rVV10 single point, 22 runs: from 17 s (14 atoms, 324 k-points) to 9.1 min (70 atoms, 30 k-points, cell with vacuum) on 16 vCPUs, summing to 54 min.", "r²SCAN+rVV10 single point, 4 runs (14 atoms): from 25 s (36 k-points) to 71 s (72 k-points) on 4 vCPUs (Intel Xeon), summing to 2.9 min.", "r²SCAN+rVV10 relaxation in a fixed cell, 6 runs (cell with vacuum): from 54 s (56 atoms, 2 k-points, 5 steps) to 18 min (84 atoms, 6 k-points, 22 steps) on 16 vCPUs (Intel Xeon), summing to 44 min.", "r²SCAN+rVV10 single point with band energies, 2 runs (84 atoms, cell with vacuum): 5.9 min (6 k-points, bands at 10 k-points) and 11 min (24 k-points, bands at 14 k-points) on 16 vCPUs (Intel Xeon).", "r²SCAN+rVV10 single point with band energies (14 atoms, 16 k-points, bands at 1 k-point): 14 s on 4 vCPUs (Intel Xeon).", "HSE06 single point with band energies (14 atoms, 16 k-points, bands at 1 k-point): 32 s on 16 vCPUs (Intel Xeon).", "HSE06 single point, 2 runs (56 atoms, cell with vacuum): 2.5 min (2 k-points) and 16 min (6 k-points) on 16 vCPUs (Intel Xeon).", "Together these used 39 vCPU-hours.", "These runs were for 7 cuts of its faces together."]}}